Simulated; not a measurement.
{"formula": "PtAlO2", "space_group": "R-3m", "property": "relaxed structure and formation energy", "method": {"name": "r²SCAN", "program": "dft", "known_error": "On oxides and halides in our tests, it missed measured formation enthalpies by 0.07 eV per atom and volumes by 1% on average. Its competing phases and elements may have used any of our builds. Put on one zero, their energies agreed within 0.13 meV per atom in nine of ten, but about one magnetic run in fifty ended in another state."}, "notes": ["A learned potential took the relaxation's first steps, and DFT finished it. No distortion of lower symmetry was looked for, except any that an order of spins or orbitals brings, so the crystal may be unstable against one.", "The values with spin–orbit coupling rest on a further run, with no atom moved. All the others leave it out.", "The hull is built from a list of measured and predicted phases of these elements, in the same method. Most of those were relaxed by a learned potential and then loosely by DFT, which in a few left the potential's cell as it was.", "In our tests the cohesive energies of 22 transition metals missed by 0.4 eV per atom on average, and a compound carries its elements' errors in proportion.", "The states at the Fermi level are averaged over about 0.1 eV.", "The formation energy is relative to fcc Pt, fcc Al and O₂ molecules."], "structure": {"cell": {"a": 2.825, "c": 18.002}, "sites": [["Pt", "3a", 0, 0, 0], ["Al", "3b", 0, 0, 0.5], ["O", "6c", 0, 0, 0.1134]], "relaxed_in": "r²SCAN", "before_relaxation": {"source": "a calculated one from the Alexandria database", "space_group": "R-3m", "cell": {"a": 2.833, "c": 18.086}, "sites": [["Pt", "3a", 0, 0, 0], ["Al", "3b", 0, 0, 0.5], ["O", "6c", 0, 0, 0.1134]]}}, "values": {"formation_energy_eV_per_atom": -2.203, "energy_above_hull_meV_per_atom": 0, "cohesive_energy_eV_per_atom": 5.94, "band_gap_eV": 0.0, "states_at_fermi_level_per_eV_per_atom": 0.12, "unenhanced_sommerfeld_coefficient_mJ_per_K2_per_mol_of_atoms": 0.29, "density_g_per_cm3": 10.17, "volume_Å3_per_atom": 10.37, "magnetic_order": "none", "list_of_orders": [{"order": "parallel spins", "energy_meV_per_magnetic_atom": -1.1}, {"order": "no moments", "energy_meV_per_magnetic_atom": 0}], "formation_energy_with_spin_orbit_eV_per_atom": -2.198, "band_gap_with_spin_orbit_eV": 0.0, "states_at_fermi_level_with_spin_orbit_per_eV_per_atom": 0.11, "dimensions_of_bonding": 3, "is_polar": false, "nearest_neighbours_Å": {"Al–O": 1.89, "Pt–O": 2.04}, "neighbours": {"Pt": "2 O at 2.04 Å (180° apart) and 6 Pt at 2.83 Å", "Al": "6 O at 1.89 Å [AlO₆ octahedron, angles 83 to 97°]", "O": "3 Al at 1.89 Å and 1 Pt at 2.04 Å"}, "shortest_distances_of_other_pairs_Å": {"Al–Al": 2.83, "Pt–Al": 3.42}, "lowest_mixture_of_other_formulas": [{"formula": "Al2O3", "space_group": "R-3c", "share_of_atoms": 0.625, "formation_energy_eV_per_atom": -3.308, "structure_is_from": "the Materials Project"}, {"formula": "Pt3O4", "space_group": "Pm-3n", "share_of_atoms": 0.219, "formation_energy_eV_per_atom": -0.575, "structure_is_from": "the Materials Project"}, {"formula": "Pt", "share_of_atoms": 0.156}], "energy_above_that_mixture_meV_per_atom": -9}, "notes_on_the_results": {"notes": ["Through its 6 O, Al shares edges with 6 Al. That count leaves out Pt.", "Another structure of this formula, one from Alexandria in space group P6_3/mmc, lies 1 meV per atom below the crystal, which counts as a tie, and has nearly the same volume.", "This is the lowest state found from five collinear starts. The list's distances and energies, per Pt, are from rougher runs with fewer k-points, on the structure relaxed from parallel spins. With the two compared states relaxed and with the full k-points, none of them keeps its moments."]}, "run_times": {"relaxation_and_ground_state": ["The learned potential PET-MAD, first guess at the structure, which DFT may not use (4 atoms): 13 s on 4 vCPUs (Intel Xeon).", "r²SCAN single point, 7 runs: from 4 s (4 atoms, 400 k-points, light settings) to 7 s (8 atoms, 200 k-points, spin-polarised, light settings) on 4 vCPUs (AMD EPYC), summing to 41 s.", "r²SCAN relaxation (4 atoms, 968 k-points, 5 steps): 9 s on 4 vCPUs (AMD EPYC).", "r²SCAN relaxation, 3 runs (4 atoms, 5,776 k-points, 6 steps): from 11 s to 19 s (spin-polarised) on 16 vCPUs (AMD EPYC), summing to 49 s.", "r²SCAN single point with band energies (4 atoms, 1,323 k-points, bands at 582 k-points): 18 s on 4 vCPUs (AMD EPYC).", "r²SCAN single point with density of states (4 atoms, 3,200 k-points): 13 s on 4 vCPUs (AMD EPYC).", "r²SCAN+SOC single point with density of states (4 atoms, 3,200 k-points): 12 s on 16 vCPUs (AMD EPYC).", "Together these used 23 vCPU-minutes."]}}